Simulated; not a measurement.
{"fragment": "Ti(CH2)(CH3)Cp2", "formula": "TiC12H15", "abbreviations": {"Cp": "cyclopentadienyl, C5H5"}, "face": "C49-TiSi₂(021)", "about": "Part of a network of reactions for the thermal atomic layer deposition of TiSi2 on itself. The slab was cut from the crystal at rev-vdW-DF2's lattice (a = 3.537, b = 13.585, c = 3.572 Å), and is 8.6 Å thick, with its lowest 56% of atoms held and Si outermost. In rev-vdW-DF2 it had the lowest surface energy, by only 0.1%, of 34 endings of 9 low-index faces that aren't polar, each in its smallest cell, at chemical potentials midway between those of the film's equilibria with its two neighbouring solids. In rev-vdW-DF2's tests of this slab with Cl, CO and an adatom, a finer k-mesh than the energies' moved an energy of adsorption by up to 0.010 eV (0.7%), a wider cell (where the site was the same) by 0.01 eV (0.8%), and more held layers by 0.04 eV (3.3%), where the percentages are of those energies' mean size. By rev-vdW-DF2's static energies this ending would take up more Si even at the film's Si-poor limit, so a lone fragment here binds to a face that would probably be partly covered. The solid TiSi2 of a cycle's reactions is the usual form, against which this one's static energy is -0.015 eV an atom in rev-vdW-DF2. The film is taken to be this form of the crystal, though it may grow in another, or be amorphous.", "method": "Plane-wave PAW DFT. rev-vdW-DF2 made the structures and vibrations, from starts that learned potentials proposed, and r²SCAN+rVV10, optB88-vdW and RPBE are single points on those structures. optB88-vdW is close kin to rev-vdW-DF2, so their agreement shows little, and RPBE has no dispersion, so it binds large fragments too weakly. A star marks what is adsorbed. Each fragment is alone in its cell on a clean face, where a film that grows is crowded and rough. Energies are electronic, with no zero-point energy unless they say so. The slab is Ti42Si84, with its lowest 70 atoms held, in a cell of 1.90 nm² by 27.5 Å, with a dipole correction. Its k-mesh is 2×2 shifted for structures and 2×2 shifted for energies, which are extrapolated from a Gaussian smearing of 0.2 eV. Each energy had a search for lower electronic states. rev-vdW-DF2's also tested for a magnet, and the other methods have spin only where it found one. Free molecules and solids were relaxed in rev-vdW-DF2 too, in cells and meshes of their own, and each method has one cutoff for them and the slab. Atoms count as bonded within 1.22 times the sum of their covalent radii plus 0.1 Å, and hollows of different stacking aren't told apart. Wavenumbers are with the slab held still, so by the reduced mass the stretch of a bond to one of its atoms is too low, by up to about half where that atom is much the lighter.", "search": "The learned potential PET-MAD relaxed 112 starts, which were made by docking it at random sites. It then tried 96 changes to the lowest. Another learned potential relaxed 144 more starts. DFT relaxed 4 of the proposed structures.", "known_errors": ["Against 9 binding energies of H, O and small molecules on Ru, Rh and Ir, derived from measurements, the mean absolute error was 0.33 eV (29% of the mean size) in rev-vdW-DF2, 0.49 (43%) in r²SCAN+rVV10, 0.33 (29%) in optB88-vdW and 0.29 (25%) in RPBE. In rev-vdW-DF2, all of them were too strong. RPBE's error is mostly that of NH₃ and two alkanes, which it binds too weakly or not at all. In rev-vdW-DF2, 7 differences between them of over 0.2 eV (0.61 on average) were 25% off, and 100% had the right sign. So rev-vdW-DF2 missed our pass mark (0.2 eV and 25%, with differences under 50% off and 85% right in sign). Trends between faces are barely tested. No measured case had a halogen, a precursor or a large ligand, or was on Mo or a compound.", "In all 26 whole reactions that were checked against tabulated enthalpies (of metal halides, carbonyls and RuO₄), all four methods put the way from the gaseous precursor to the film too far uphill, by a mean 1.6 to 1.9 eV a molecule (47% to 57% of the mean size). Their spread doesn't show this error, and how it's shared among the steps is unknown.", "A random 75 early fragments were searched again, about three times as hard and from another seed. In rev-vdW-DF2 that found a state over 0.1 eV lower (3% of a mean formation energy) in 6 of them, by at most 0.8 eV. The larger ones among them had had about 50 to 65 starts on PET-MAD, where later ones have 112."], "first_starts_that_became_something_else_on_PET-MAD": {"Ti(cyclo[CH(CH2)CHCHCHCH])(CH3)(Cp)*": 29, "Ti(C2H5)Cp2*": 15, "Ti(CH2)Cp2* + CH3*": 8, "Ti(CH3)Cp2* + CH2*": 8, "others": 3}, "formation_energy_eV": {"reaction": "Ti(solid) + 12 CH4(g) → Ti(CH2)(CH3)Cp2* + 16.5 H2(g)", "rev-vdW-DF2": 10.15, "r²SCAN+rVV10": 11.35, "optB88-vdW": 9.9, "RPBE": 13.45, "range": "3.55 eV, 32% of their mean size (1.45 eV without RPBE)", "signs": "agree"}, "in_rev-vdW-DF2": {"bonded": "C to 1 Si and 1 Ti", "bonds_to_the_slab_Å": {"C2–Si(s)": [1.88], "C2–Ti(s)": [2.5]}, "own_bonds_Å": {"Ti1–C2": 2.27, "Ti1–C5": 2.17, "Ti1–C9": 2.39, "Ti1–C11": 2.4, "C9–C11": 1.42, "Ti1–C13": 2.4, "C11–C13": 1.41, "Ti1–C15": 2.4, "C13–C15": 1.42, "Ti1–C17": 2.41, "C9–C17": 1.42, "C15–C17": 1.41, "Ti1–C19": 2.43, "Ti1–C21": 2.42, "C19–C21": 1.42, "Ti1–C23": 2.38, "C21–C23": 1.41, "Ti1–C25": 2.38, "C23–C25": 1.43, "Ti1–C27": 2.41, "C19–C27": 1.42, "C25–C27": 1.42}, "bader_charge_e": -0.66, "bader_charges_e": {"Ti1": 1.7, "C2": -1.19, "C5": -0.38, "C9": -0.14, "C11": -0.1, "C13": -0.14, "C15": -0.14, "C17": -0.12, "C19": -0.12, "C21": -0.12, "C23": -0.14, "C25": -0.14, "C27": -0.1}, "work_function_eV": {"clean": 4.95, "with_it": 4.11}, "d_band_centre_of_the_bonded_atoms_when_clean_eV": 1.02, "largest_move_of_a_slab_atom_Å": 0.19, "wavenumbers_cm-1": "34 43 46 57 76 81 106 119 197 206 218 232 246 250 274 296 305 335 384 404 466 515 540 588 590 596 598 600 689 696 804 807 810 815 820 828 831 831 834 838 899 901 907 910 914 1006 1011 1015 1020 1049 1058 1062 1062 1113 1134 1136 1248 1254 1261 1366 1369 1371 1374 1385 1386 1430 1433 1436 1438 2839 2894 2926 2977 2993 3104 3111 3115 3121 3134 3142 3151 3155 3159 3162", "structure_Å": "Ti1 0.00 0.00 3.23; C2 -0.53 -0.39 1.06; H3 -1.63 -0.35 1.21; H4 -0.15 -1.43 1.02; C5 2.08 0.45 2.82; H6 2.11 1.25 2.06; H7 2.56 -0.44 2.39; H8 2.66 0.78 3.69; C9 -0.21 1.74 4.85; H10 0.35 1.68 5.78; C11 0.24 2.35 3.66; H12 1.19 2.85 3.51; C13 -0.78 2.21 2.69; H14 -0.75 2.57 1.67; C15 -1.87 1.51 3.29; H16 -2.80 1.24 2.79; C17 -1.52 1.24 4.63; H18 -2.14 0.73 5.36; C19 0.74 -2.31 3.27; H20 1.36 -2.68 2.45; C21 -0.67 -2.33 3.31; H22 -1.34 -2.72 2.54; C23 -1.08 -1.70 4.51; H24 -2.11 -1.57 4.83; C25 0.09 -1.31 5.22; H26 0.11 -0.81 6.18; C27 1.21 -1.69 4.45; H28 2.25 -1.52 4.71; Ti(s) -1.31 -1.62 -0.97; Si(s) 0.10 0.68 -0.34"}, "run_times": ["a search for a fragment's poses with the learned potential PET-MAD (154 atoms): 2,096 s on 16 vCPUs (Intel Xeon).", "relaxations with a learned potential, and not DFT (154 atoms): 44 s on one shared H100.", "rev-vdW-DF2 relaxation of a slab, 5 runs (126 to 154 atoms): 64 to 1,554 s each on 16 vCPUs (AMD EPYC, Intel Xeon).", "rev-vdW-DF2 single point on a slab, with a search for lower electronic states, 3 runs (126 to 154 atoms): 142 to 276 s each on 16 vCPUs (AMD EPYC, Intel Xeon).", "r²SCAN+rVV10 single point on a slab, with a search for lower electronic states, 2 runs (126 to 154 atoms): 222 to 318 s each on 16 vCPUs (AMD EPYC, Intel Xeon).", "optB88-vdW single point on a slab, with a search for lower electronic states, 2 runs (126 to 154 atoms): 95 to 140 s each on 16 vCPUs (AMD EPYC, Intel Xeon).", "RPBE single point on a slab, with a search for lower electronic states, 2 runs (126 to 154 atoms): 38 to 60 s each on 16 vCPUs (AMD EPYC, Intel Xeon).", "rev-vdW-DF2 force constants of an adsorbate by finite differences in the DFT code, 5 runs (154 atoms): 1,355 to 2,495 s each on 16 vCPUs (AMD EPYC, Intel Xeon)."]}